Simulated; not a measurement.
{"formula": "Ba3GaSb3", "space_group": "Pnma", "property": "surface energy and band edges", "of": {"face": "(0 1 0)", "termination": "2 Ba, with 2 Sb at 0.28 Å beneath it as cut"}, "method": {"name": "r²SCAN+rVV10 on a slab, with HSE06 for the band edges that are marked so", "program": "dft", "known_error": "In our tests on ten faces, ionisation energies were on average 0.4 eV off in HSE06 and 0.8 in r²SCAN, and up to 1.1 and 1.7 too low (MgO), and seven faces' affinities 0.3 and 0.4 eV off on average, and up to 0.9 and 1.2; the surface energy is untested."}, "notes": ["The cut breaks 7.9 Ba–Sb (3.53 to 3.54 Å) bonds per nm², for the two new faces together.", "The slab is bare and stoichiometric. A learned potential (PET-OMat) chose its cut and starting positions, from which r²SCAN+rVV10 relaxed it, with its middle held. A reconstruction may have been missed.", "The remaining notes are on the crystal's structure and ground state.", "Without spin–orbit coupling, a narrow gap in r²SCAN+rVV10 of a compound of Sb, Te, Hg or Tl can be too wide as well as too narrow.", "With spin–orbit coupling a gap in r²SCAN+rVV10 is usually too narrow, so it needn't be nearer the real one than the gap without."], "caution": "The crystal's structure or ground state is in some doubt; see the notes after the results.", "structure": {"cell": {"a": 14.139, "b": 21.175, "c": 7.158}, "sites": [["Ba", "4c", 0.0165, 0.25, 0.176], ["Ba", "4c", 0.2346, 0.25, 0.6995], ["Ba", "8d", 0.0094, 0.0768, 0.7708], ["Ba", "8d", 0.2378, 0.0768, 0.3048], ["Ga", "8d", 0.1264, 0.6634, 0.5153], ["Sb", "4c", 0.2681, 0.25, 0.209], ["Sb", "4c", 0.4809, 0.25, 0.8195], ["Sb", "8d", 0.0126, 0.5897, 0.7304], ["Sb", "8d", 0.241, 0.5898, 0.3014]], "relaxed_in": "r²SCAN+rVV10", "starting_structure": "a calculated one from the Materials Project", "slab": {"atoms": 112, "thickness_A": 42.3, "surface_cell": {"a": 7.16, "b": 14.14, "gamma": 90.0}}}, "values": {"surface_energy_J_per_m2": 0.43, "ionisation_energy_eV": 3.41, "electron_affinity_eV": 2.85, "ionisation_energy_hse06_eV": 3.51, "electron_affinity_hse06_eV": 2.67, "gap_at_face_eV": 0.57, "tensile_surface_stress_averaged_over_directions_N_per_m": 0.5, "outer_atoms_move_out_from_slab_middle_A": {"Ba": -0.09}}, "ground_state": {"method": "r²SCAN+rVV10", "program": "dft", "energy_above_hull_meV_per_atom": 0, "magnetic_order": "none"}, "notes_on_the_results": {"notes": ["The values leave out spin–orbit coupling, which takes the crystal's gap from 0.57 to 0.38 eV, and can move both band edges.", "The remaining notes are on the crystal's structure and ground state.", "The ground state's band edges weren't searched for again with spin–orbit coupling, so its gap with that may be too wide."]}, "run_times": {"this_property": ["The learned potential PET-OMat, first guess at the structure, which DFT may not use (56 atoms): 8 s on 4 vCPUs (AMD EPYC).", "The learned potential PET-OMat, screening and relaxations of candidate slabs, 4 runs: from 1.9 min (at most 128 atoms, 1 face) to 5.7 min (at most 128 atoms, 12 faces) on 16 vCPUs, summing to 14 min.", "r²SCAN+rVV10 relaxation in a fixed cell, 6 runs (cell with vacuum): from 71 s (56 atoms, 8 k-points, 5 steps) to 4.6 min (112 atoms, 8 k-points, 5 steps) on 16 vCPUs (AMD EPYC), summing to 15 min.", "r²SCAN+rVV10 single point, 12 runs: from 18 s (56 atoms, 3 k-points, cell with vacuum) to 3.8 min (112 atoms, 8 k-points, cell with vacuum) on 16 vCPUs (AMD EPYC), summing to 14 min.", "r²SCAN+rVV10 single point with band energies, 5 runs: from 20 s (56 atoms, 6 k-points, bands at 1 k-point) to 6.9 min (112 atoms, 8 k-points, bands at 11 k-points, cell with vacuum) on 16 vCPUs (AMD EPYC), summing to 19 min.", "HSE06 single point (56 atoms, 4 k-points): 43 s on 32 vCPUs (AMD EPYC).", "HSE06 single point, 3 runs (56 atoms, cell with vacuum): from 2.5 min to 7.2 min (both of those: 3 k-points) on 16 vCPUs (AMD EPYC), summing to 15 min.", "Together these used 21 vCPU-hours.", "These runs were for 3 cuts of its faces together."]}}